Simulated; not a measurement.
{"material": "PbTiO₃/LaAl₀.₅Sc₀.₅O₃ on PbTiO₃(001)", "family": "junctions of perovskite oxides", "design": {"substrate": "PbTiO3", "face": "001", "first": "PbTiO3", "second": "LaAl0.5Sc0.5O3"}, "junction": "PbTiO₃/LaAl₀.₅Sc₀.₅O₃ on PbTiO₃(001)", "structure": "perovskite", "substrate": "PbTiO₃", "face": "(001)", "method": {"program": "dft", "version": "0.2.0 for most permittivities and relaxations of superlattices", "settings": "PAW at 520 eV. Each layer is relaxed in r²SCAN as a strained bulk crystal. Its band edges are those of a dielectric-dependent hybrid, which is PBE0 with its share of exact exchange set once to the inverse of the layer's electronic permittivity in r²SCAN. r²SCAN adds the shifts from a finer k-mesh and from spin–orbit coupling. The potentials at the atoms of an r²SCAN superlattice line up the two layers, whose middles are held while the interfaces relax, and the barriers are the mean of its two interfaces'."}, "check_against_measurements": {"summary": "The barrier for holes was compared with five measured junctions (Schafranek et al., 2011; Treske et al., 2015; Baniecki et al., 2017; Kim et al., 2019; Hoffmann et al., 2026), which are too few for a verdict. Two of the five are photoemission values that their authors think 0.3 and 0.4 eV too small, and two more junctions were left out since laboratories disagree. Its mean error was 0.58 eV in a value, more than the measured values' mean size of 0.34 eV, and 0.43 eV in a change between two junctions, which beats predicting no change (0.73 eV) only through one of the five. Two barriers calculated as 1.1 eV were measured as 0.16 and 0.30 eV, and one calculated as −0.54 eV as 0.15 eV. HSE06, which hadn't been chosen beforehand, did better on the same five, with 0.37 eV in a value and 0.16 eV in a change. The barrier for electrons did worse than predicting no change, with a mean error of 1.2 eV on six junctions, whose values were derived from valence offsets and gaps, or from tunnelling fits that their authors call underestimates (Kim et al., 2017 and 2019; Cho et al., 2021). Alloys and the gaps are unchecked.", "properties": {"barrier for holes": {"bar": "missed, with too few cases, an error in a change of 0.43 eV, against a bar of 0.35 and 0.73 for predicting no change, and an error in a value of 0.58 eV, against a bar of 0.17", "least_change_taken_as_resolved": "0.75 eV"}}, "failed": {"barrier for electrons": "an error in a change of 0.83 eV, against a bar of 0.13 and 0.27 for predicting no change"}}, "warnings": "An alloy is one small ordered cell, the interfaces are undoped, and the atoms don't vibrate. Whether a layer could be grown, or would relax its strain, separate or take another structure, is untested. Each bulk layer keeps a centre of inversion, so a ferroelectric is calculated unpolarised. The superlattice's free planes can polarise. In five junctions with a titanate, barring their moves in the plane changed the r²SCAN line-up by up to 0.05 eV. Relaxed in the DFT code's r²SCAN, eleven alloys' lattice constants lay from 0.1% below to 0.8% above the interpolated ones, so an alloy's strains can be out by that much. Two B cations in equal amounts are in rock-salt order, whose gap may be far from a random alloy's. The layers share an AO plane at one interface and a BO₂ plane at the other, and the barriers are the mean of the two. Those planes leave no charge even where the cations' valences differ, so any electron gas is left out.", "definitions": "The barrier for electrons is the second layer's conduction edge less the first's, and that for holes is the first's valence edge less the second's. Of the four methods, the last is the result, and the only one that the check against measurements speaks of. The substrate only sets the lattice in the plane. Strain is positive under tension, against a lattice that in an alloy is interpolated linearly between calculated ones.", "barriers_from_the_first_layer_into_the_second_eV": {"r²SCAN": {"electrons": 2.503, "holes": 0.446}, "HSE06": {"electrons": 2.418, "holes": 0.785}, "dielectric-dependent hybrid": {"electrons": 2.729, "holes": 1.131}, "that hybrid with spin–orbit coupling": {"electrons": 2.776, "holes": 1.122}}, "calculated_alignment": "straddling (type I)", "layers": [{"material": "PbTiO₃", "is_an_ordered_model_of_an_alloy": false, "strains_along_the_cell_vectors_in_the_plane_percent": [0.0, 0.0], "principal_strains_in_the_plane_percent": [-0.0, -0.0], "strain_along_the_growth_percent": -0.04, "mean_bonds_A": {"Ti–O": 1.969}, "mean_B_O_B_angles_degrees": {"in the plane": 175.1, "across the plane": 173.2}, "electronic_permittivity_r2scan": 7.59, "share_of_exact_exchange": 0.132, "orbitals_of_the_edges_r2scan": {"valence": {"O 2p": 0.735, "Pb 6s": 0.264}, "conduction": {"Ti 3d": 0.999}}, "gap_eV": {"r²SCAN": 1.869, "HSE06": 2.681, "dielectric-dependent hybrid": 2.5, "that hybrid with spin–orbit coupling": 2.467}, "structure_before_relaxing_A": {"symbols": ["O", "O", "O", "O", "O", "O", "O", "O", "O", "O", "O", "O", "Ti", "Ti", "Ti", "Ti", "Pb", "Pb", "Pb", "Pb"], "cell": [[5.564, 0.0, 0.0], [0.0, 5.564, 0.0], [0.0, 0.0, 7.869]], "positions": [[1.2519, 1.5301, -0.196717], [4.0339, 1.2519, 0.196717], [1.5301, 4.3121, -0.196717], [4.3121, 4.0339, 0.196717], [0.278211, 0.0, 1.96725], [2.503789, 2.782, 1.96725], [1.2519, 1.5301, 4.131217], [4.0339, 1.2519, 3.737783], [1.5301, 4.3121, 4.131217], [4.3121, 4.0339, 3.737783], [-0.278211, 0.0, 5.90175], [3.060211, 2.782, 5.90175], [0.0, 0.0, 0.0], [2.782, 2.782, 0.0], [0.0, 0.0, 3.9345], [2.782, 2.782, 3.9345], [2.782, 0.0, 1.96725], [0.0, 2.782, 1.96725], [2.782, 0.0, 5.90175], [0.0, 2.782, 5.90175]]}, "structure_after_relaxing_A": {"symbols": ["O", "O", "O", "O", "O", "O", "O", "O", "O", "O", "O", "O", "Ti", "Ti", "Ti", "Ti", "Pb", "Pb", "Pb", "Pb"], "cell": [[5.564, 0.0, 0.0], [0.0, 5.564, 0.0], [0.0, 0.0, 7.865504]], "positions": [[1.386644, 1.395378, 7.780727], [4.168644, 1.386622, 0.084777], [1.395356, 4.177378, 7.780727], [4.177356, 4.168622, 0.084777], [0.11745, 0.000307, 1.966376], [2.66455, 2.782307, 1.966376], [1.386644, 1.395378, 4.017528], [4.168644, 1.386622, 3.847975], [1.395356, 4.177378, 4.017528], [4.177356, 4.168622, 3.847975], [5.44655, -0.000307, 5.899128], [2.89945, 2.781693, 5.899128], [-0.0, 0.0, 0.0], [2.782, 2.782, 0.0], [-0.0, 0.0, 3.932752], [2.782, 2.782, 3.932752], [2.786169, -0.000458, 1.966376], [-0.004169, 2.781542, 1.966376], [2.777831, 0.000458, 5.899128], [0.004169, 2.782458, 5.899128]]}}, {"material": "LaAl₀.₅Sc₀.₅O₃", "is_an_ordered_model_of_an_alloy": true, "strains_along_the_cell_vectors_in_the_plane_percent": [0.29, 0.29], "principal_strains_in_the_plane_percent": [0.29, 0.29], "strain_along_the_growth_percent": -0.17, "mean_bonds_A": {"Al–O": 1.922, "Sc–O": 2.083}, "mean_B_O_B_angles_degrees": {"in the plane": 158.4, "across the plane": 155.9}, "electronic_permittivity_r2scan": 4.54, "share_of_exact_exchange": 0.22, "orbitals_of_the_edges_r2scan": {"valence": {"O 2p": 0.953, "La 5p": 0.021, "La 5d": 0.02}, "conduction": {"O 2p": 0.031, "Sc 3d": 0.365, "La 5d": 0.076, "La 4f": 0.525}}, "gap_eV": {"r²SCAN": 4.818, "HSE06": 5.884, "dielectric-dependent hybrid": 6.361, "that hybrid with spin–orbit coupling": 6.365}, "structure_before_relaxing_A": {"symbols": ["O", "O", "O", "O", "O", "O", "O", "O", "O", "O", "O", "O", "Al", "Sc", "Sc", "Al", "La", "La", "La", "La"], "cell": [[5.564, 0.0, 0.0], [0.0, 5.564, 0.0], [0.0, 0.0, 7.832455]], "positions": [[1.2519, 1.5301, -0.195813], [4.0339, 1.2519, 0.195813], [1.5301, 4.3121, -0.195813], [4.3121, 4.0339, 0.195813], [0.278198, 0.0, 1.958114], [2.503802, 2.782, 1.958114], [1.2519, 1.5301, 4.11204], [4.0339, 1.2519, 3.720415], [1.5301, 4.3121, 4.11204], [4.3121, 4.0339, 3.720415], [-0.278198, 0.0, 5.874341], [3.060198, 2.782, 5.874341], [0.0, 0.0, 0.0], [2.782, 2.782, 0.0], [0.0, 0.0, 3.916227], [2.782, 2.782, 3.916227], [2.782, 0.0, 1.958114], [0.0, 2.782, 1.958114], [2.782, 0.0, 5.874341], [0.0, 2.782, 5.874341]]}, "structure_after_relaxing_A": {"symbols": ["O", "O", "O", "O", "O", "O", "O", "O", "O", "O", "O", "O", "Al", "Sc", "Sc", "Al", "La", "La", "La", "La"], "cell": [[5.564, 0.0, 0.0], [0.0, 5.564, 0.0], [0.033424, 0.0, 7.832576]], "positions": [[1.212549, 1.490884, 7.522354], [4.09073, 1.188011, 0.306939], [1.506693, 4.375989, 7.525638], [4.384875, 4.073116, 0.310223], [0.420083, 0.067947, 1.874533], [2.378628, 2.849947, 2.041755], [1.325442, 1.593989, 4.223227], [3.977837, 1.291116, 3.606066], [1.619586, 4.272884, 4.226511], [4.271981, 3.970011, 3.60935], [5.17734, -0.067947, 5.958043], [3.218795, 2.714053, 5.790821], [0.0, 0.0, -0.0], [2.782, 2.782, -0.0], [0.016712, 0.0, 3.916288], [2.798712, 2.782, 3.916288], [2.824452, -0.129685, 1.96427], [-0.025741, 2.652315, 1.952018], [2.772971, 0.129685, 5.868306], [0.059164, 2.911685, 5.880559]]}}], "superlattice": {"thicknesses_A": {"LaAl₀.₅Sc₀.₅O₃": 21.5, "PbTiO₃": 25.6}, "atoms_held": [1, 3, 6, 8, 11, 14, 17, 20, 23, 26, 29, 31, 34, 36, 39, 42, 45, 48, 51, 53, 56, 59, 63, 66, 70, 73, 76, 79, 82, 85, 89, 92, 95, 98, 102, 105, 108, 111, 115, 118], "structure_before_relaxing_A": {"symbols": ["O", "O", "O", "O", "O", "O", "O", "O", "O", "O", "O", "O", "O", "O", "O", "O", "O", "O", "O", "O", "O", "O", "O", "O", "O", "O", "O", "O", "O", "O", "O", "O", "O", "Al", "Al", "Al", "Sc", "Sc", "Sc", "Sc", "Sc", "Al", "Al", "Al", "La", "La", "La", "La", "La", "La", "La", "La", "La", "La", "La", "O", "O", "O", "O", "O", "O", "O", "O", "O", "O", "O", "O", "O", "O", "O", "O", "O", "O", "O", "O", "O", "O", "O", "O", "O", "O", "O", "O", "O", "O", "O", "O", "O", "O", "O", "O", "O", "O", "O", "Ti", "Ti", "Ti", "Ti", "Ti", "Ti", "Ti", "Ti", "Ti", "Ti", "Ti", "Ti", "Ti", "Pb", "Pb", "Pb", "Pb", "Pb", "Pb", "Pb", "Pb", "Pb", "Pb", "Pb", "Pb", "Pb"], "cell": [[5.564, 0.0, 0.0], [0.0, 5.564, 0.0], [0.091916, 0.0, 47.102472]], "positions": [[1.271041, 1.490884, 46.79225], [1.212549, 1.490884, 7.522354], [1.245973, 1.490884, 15.35493], [4.124154, 1.188011, 8.139515], [4.157578, 1.188011, 15.972091], [1.565185, 4.375989, 46.795534], [1.506693, 4.375989, 7.525638], [1.540117, 4.375989, 15.358214], [4.418299, 4.073116, 8.142799], [4.451723, 4.073116, 15.975375], [0.420083, 0.067947, 1.874533], [0.453507, 0.067947, 9.707109], [0.486931, 0.067947, 17.539685], [2.378628, 2.849947, 2.041755], [2.412052, 2.849947, 9.874331], [2.445476, 2.849947, 17.706907], [1.325442, 1.593989, 4.223227], [1.358866, 1.593989, 12.055803], [1.39229, 1.593989, 19.888379], [3.977837, 1.291116, 3.606066], [4.011261, 1.291116, 11.438642], [4.044685, 1.291116, 19.271218], [1.619586, 4.272884, 4.226511], [1.65301, 4.272884, 12.059087], [1.686434, 4.272884, 19.891663], [4.271981, 3.970011, 3.60935], [4.305405, 3.970011, 11.441926], [4.338829, 3.970011, 19.274502], [5.17734, 5.496053, 5.958043], [5.210764, 5.496053, 13.790619], [3.218795, 2.714053, 5.790821], [3.252219, 2.714053, 13.623397], [3.285643, 2.714053, 21.455973], [0.0, 0.0, -0.0], [0.033424, 0.0, 7.832576], [0.066848, 0.0, 15.665152], [2.815424, 2.782, 7.832576], [2.848848, 2.782, 15.665152], [0.016712, 0.0, 3.916288], [0.050136, 0.0, 11.748864], [0.08356, 0.0, 19.58144], [2.798712, 2.782, 3.916288], [2.832136, 2.782, 11.748864], [2.86556, 2.782, 19.58144], [2.824452, 5.434315, 1.96427], [2.857876, 5.434315, 9.796846], [2.8913, 5.434315, 17.629422], [5.538259, 2.652315, 1.952018], [5.571683, 2.652315, 9.784594], [0.041107, 2.652315, 17.61717], [2.772971, 0.129685, 5.868306], [2.806395, 0.129685, 13.700882], [0.059164, 2.911685, 5.880559], [0.092588, 2.911685, 13.713135], [0.126012, 2.911685, 21.545711], [1.47856, 1.395378, 23.421183], [1.47856, 1.395378, 31.286687], [1.47856, 1.395378, 39.152191], [4.26056, 1.386622, 23.590737], [4.26056, 1.386622, 31.456241], [4.26056, 1.386622, 39.321745], [4.168644, 1.386622, 0.084777], [1.487272, 4.177378, 23.421183], [1.487272, 4.177378, 31.286687], [1.487272, 4.177378, 39.152191], [4.269272, 4.168622, 23.590737], [4.269272, 4.168622, 31.456241], [4.269272, 4.168622, 39.321745], [4.177356, 4.168622, 0.084777], [0.209366, 0.000307, 25.472336], [0.209366, 0.000307, 33.33784], [0.209366, 0.000307, 41.203344], [2.756466, 2.782307, 25.472336], [2.756466, 2.782307, 33.33784], [2.756466, 2.782307, 41.203344], [1.47856, 1.395378, 27.523488], [1.47856, 1.395378, 35.388992], [1.47856, 1.395378, 43.254496], [4.26056, 1.386622, 27.353935], [4.26056, 1.386622, 35.219439], [4.26056, 1.386622, 43.084943], [1.487272, 4.177378, 27.523488], [1.487272, 4.177378, 35.388992], [1.487272, 4.177378, 43.254496], [4.269272, 4.168622, 27.353935], [4.269272, 4.168622, 35.219439], [4.269272, 4.168622, 43.084943], [5.538466, 5.563693, 21.539584], [5.538466, 5.563693, 29.405088], [5.538466, 5.563693, 37.270592], [5.538466, 5.563693, 45.136096], [2.991366, 2.781693, 29.405088], [2.991366, 2.781693, 37.270592], [2.991366, 2.781693, 45.136096], [0.091916, 0.0, 23.50596], [0.091916, 0.0, 31.371464], [0.091916, 0.0, 39.236968], [2.873916, 2.782, 23.50596], [2.873916, 2.782, 31.371464], [2.873916, 2.782, 39.236968], [2.782, 2.782, 0.0], [0.091916, 0.0, 27.438712], [0.091916, 0.0, 35.304216], [0.091916, 0.0, 43.16972], [2.873916, 2.782, 27.438712], [2.873916, 2.782, 35.304216], [2.873916, 2.782, 43.16972], [2.878085, 5.563542, 25.472336], [2.878085, 5.563542, 33.33784], [2.878085, 5.563542, 41.203344], [0.087747, 2.781542, 25.472336], [0.087747, 2.781542, 33.33784], [0.087747, 2.781542, 41.203344], [2.869747, 0.000458, 21.539584], [2.869747, 0.000458, 29.405088], [2.869747, 0.000458, 37.270592], [2.869747, 0.000458, 45.136096], [0.096085, 2.782458, 29.405088], [0.096085, 2.782458, 37.270592], [0.096085, 2.782458, 45.136096]]}, "structure_after_relaxing_A": {"symbols": ["O", "O", "O", "O", "O", "O", "O", "O", "O", "O", "O", "O", "O", "O", "O", "O", "O", "O", "O", "O", "O", "O", "O", "O", "O", "O", "O", "O", "O", "O", "O", "O", "O", "Al", "Al", "Al", "Sc", "Sc", "Sc", "Sc", "Sc", "Al", "Al", "Al", "La", "La", "La", "La", "La", "La", "La", "La", "La", "La", "La", "O", "O", "O", "O", "O", "O", "O", "O", "O", "O", "O", "O", "O", "O", "O", "O", "O", "O", "O", "O", "O", "O", "O", "O", "O", "O", "O", "O", "O", "O", "O", "O", "O", "O", "O", "O", "O", "O", "O", "Ti", "Ti", "Ti", "Ti", "Ti", "Ti", "Ti", "Ti", "Ti", "Ti", "Ti", "Ti", "Ti", "Pb", "Pb", "Pb", "Pb", "Pb", "Pb", "Pb", "Pb", "Pb", "Pb", "Pb", "Pb", "Pb"], "cell": [[5.564, 0.0, 0.0], [0.0, 5.564, 0.0], [0.091916, 0.0, 47.102472]], "positions": [[1.494754, 1.386188, 47.058524], [1.212549, 1.490884, 7.522354], [1.234766, 1.49863, 15.350286], [4.124154, 1.188011, 8.139515], [4.142693, 1.177371, 15.962118], [1.502111, 4.18321, 47.049721], [1.506693, 4.375989, 7.525638], [1.543202, 4.38543, 15.367191], [4.418299, 4.073116, 8.142799], [4.452971, 4.070774, 15.974704], [0.31677, 0.027205, 1.8808], [0.453507, 0.067947, 9.707109], [0.464719, 0.081307, 17.529918], [2.486775, 2.825277, 1.989129], [2.412052, 2.849947, 9.874331], [2.464934, 2.822358, 17.684793], [1.291781, 1.645038, 4.164614], [1.358866, 1.593989, 12.055803], [1.347678, 1.616532, 19.840242], [3.934057, 1.260237, 3.63026], [4.011261, 1.291116, 11.438642], [4.039744, 1.3157, 19.300442], [1.660559, 4.310306, 4.154849], [1.65301, 4.272884, 12.059087], [1.626048, 4.221336, 19.77813], [4.314526, 3.933301, 3.631006], [4.305405, 3.970011, 11.441926], [4.321663, 3.956164, 19.311475], [5.187615, 5.494872, 5.953144], [5.210764, 5.496053, 13.790619], [3.199429, 2.718991, 5.786296], [3.252219, 2.714053, 13.623397], [3.173623, 2.749367, 21.528654], [0.018578, -0.049454, 0.022903], [0.033424, 0.0, 7.832576], [0.058316, 0.004145, 15.659428], [2.815424, 2.782, 7.832576], [2.850541, 2.780752, 15.660093], [-0.00151, 0.019557, 3.904639], [0.050136, 0.0, 11.748864], [0.074715, -0.006656, 19.555805], [2.819185, 2.788442, 3.909108], [2.832136, 2.782, 11.748864], [2.830112, 2.779267, 19.560346], [2.790606, 5.473042, 1.919145], [2.857876, 5.434315, 9.796846], [2.877205, 5.438271, 17.631117], [5.554869, 2.730771, 1.913878], [5.571683, 2.652315, 9.784594], [0.046394, 2.661431, 17.622717], [2.771852, 0.137105, 5.853918], [2.806395, 0.129685, 13.700882], [0.058103, 2.92496, 5.868813], [0.092588, 2.911685, 13.713135], [0.095092, 2.903921, 21.513429], [1.413413, 1.413778, 23.282704], [1.47856, 1.395378, 31.286687], [1.465457, 1.468319, 39.170645], [4.236804, 1.327223, 23.608311], [4.26056, 1.386622, 31.456241], [4.271246, 1.447322, 39.322802], [4.200706, 1.392214, 0.271301], [1.488194, 4.113768, 23.315704], [1.487272, 4.177378, 31.286687], [1.511332, 4.249565, 39.174139], [4.33788, 4.05352, 23.619783], [4.269272, 4.168622, 31.456241], [4.26069, 4.224726, 39.319156], [4.206271, 4.190111, 0.284429], [0.252594, -0.09677, 25.468803], [0.209366, 0.000307, 33.33784], [0.204636, 0.08886, 41.233595], [2.726936, 2.680693, 25.46183], [2.756466, 2.782307, 33.33784], [2.77847, 2.869619, 41.239727], [1.516301, 1.302652, 27.523517], [1.47856, 1.395378, 35.388992], [1.480759, 1.452266, 43.301382], [4.25827, 1.319518, 27.342001], [4.26056, 1.386622, 35.219439], [4.30332, 1.46757, 43.141402], [1.461578, 4.091038, 27.528925], [1.487272, 4.177378, 35.388992], [1.503465, 4.236785, 43.307593], [4.276957, 4.108121, 27.346289], [4.269272, 4.168622, 35.219439], [4.246035, 4.244605, 43.144303], [5.421759, 5.460643, 21.616561], [5.541639, 5.495082, 29.402698], [5.538466, 5.563693, 37.270592], [5.529431, 5.630755, 45.221295], [2.996869, 2.708209, 29.40191], [2.991366, 2.781693, 37.270592], [3.043749, 2.844413, 45.188813], [0.064304, 0.117242, 23.496704], [0.091916, 0.0, 31.371464], [0.084881, -0.105003, 39.266001], [2.901161, 2.897166, 23.442871], [2.873916, 2.782, 31.371464], [2.877416, 2.681701, 39.235503], [2.736785, 2.724378, 0.021313], [0.097666, 0.113088, 27.437555], [0.091916, 0.0, 35.304216], [0.075609, -0.132634, 43.273836], [2.872632, 2.901383, 27.422129], [2.873916, 2.782, 35.304216], [2.875884, 2.650137, 43.193694], [2.870575, 5.798187, 25.49078], [2.878085, 5.563542, 33.33784], [2.841964, 5.330956, 41.22949], [0.109518, 2.993946, 25.482662], [0.087747, 2.781542, 33.33784], [0.09041, 2.536096, 41.229269], [2.80306, 0.126842, 21.434322], [2.873194, 0.162962, 29.416269], [2.869747, 0.000458, 37.270592], [2.841261, -0.213643, 45.183275], [0.085566, 2.940365, 29.418923], [0.096085, 2.782458, 37.270592], [0.057364, 2.568612, 45.172539]]}}, "run_times": ["r²SCAN relaxation of a strained layer in the DFT code, 4 runs (20 atoms): 33 to 127 s each on 16 vCPUs (AMD EPYC, Intel Xeon).", "r²SCAN bands and permittivity of a strained layer in the DFT code, 2 runs (20 atoms): 92 to 102 s each on 16 vCPUs (Intel Xeon).", "r²SCAN, HSE06, dielectric-dependent hybrid and spin–orbit levels of a strained layer in the DFT code, 2 runs (20 atoms): 115 to 532 s each on 16 vCPUs (AMD EPYC, Intel Xeon).", "r²SCAN relaxation of the superlattice (120 atoms): 463 s on 16 vCPUs (Intel Xeon)."]}